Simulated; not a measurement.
{"formula": "Ti3GeCN", "space_group": "P-3m1", "property": "electric field gradients and quadrupole couplings", "method": {"name": "r²SCAN", "program": "dft", "known_error": "In our tests on 74 crystals, 83 quadrupole couplings of various elements lay typically 10% from the measured ones, and within 25% four times in five, though small ones can be far off."}, "notes": ["The gradients are for atoms at rest. Vzz is the tensor's principal value of largest size. A coupling is the size of eQVzz/h, for the isotope's tabulated quadrupole moment Q (Stone, IAEA, INDC(NDS)-0833, 2021). A site's number counts its element's sites in the structure's order."], "caution": "Some of these results are doubtful; see the notes after them.", "structure": {"cell": {"a": 3.048, "c": 17.794}, "sites": [["Ti", "1a", 0, 0, 0], ["Ti", "1b", 0, 0, 0.5], ["Ti", "2d", "1/3", "2/3", 0.1325], ["Ti", "2d", "1/3", "2/3", 0.3657], ["Ge", "2c", 0, 0, 0.2485], ["C", "2d", "1/3", "2/3", 0.5723], ["N", "2d", "1/3", "2/3", 0.9314]], "relaxed_in": "r²SCAN", "starting_structure": "a calculated one from the Open Quantum Materials Database"}, "values": {"sites": {"Ti1": {"Vzz_1e21_V_per_m2": -0.1, "asymmetry": 0.0, "isotope": "49Ti", "quadrupole_coupling_size_MHz": 0.598, "highest_NQR_line_MHz": 0.128}, "Ti2": {"Vzz_1e21_V_per_m2": -0.08, "asymmetry": 0.0, "isotope": "49Ti", "quadrupole_coupling_size_MHz": 0.484, "highest_NQR_line_MHz": 0.104}, "Ti3": {"Vzz_1e21_V_per_m2": 0.48, "asymmetry": 0.0, "isotope": "49Ti", "quadrupole_coupling_size_MHz": 2.84, "highest_NQR_line_MHz": 0.609}, "Ti4": {"Vzz_1e21_V_per_m2": 1.75, "asymmetry": 0.0, "isotope": "49Ti", "quadrupole_coupling_size_MHz": 10.4, "highest_NQR_line_MHz": 2.24}, "Ge": {"Vzz_1e21_V_per_m2": -20.5, "asymmetry": 0.0, "isotope": "73Ge", "quadrupole_coupling_size_MHz": 97.2, "highest_NQR_line_MHz": 16.2}, "C": {"Vzz_1e21_V_per_m2": 0.33, "asymmetry": 0.0}, "N": {"Vzz_1e21_V_per_m2": -0.19, "asymmetry": 0.0, "Vzz_axis": "along c", "isotope": "14N", "quadrupole_coupling_size_MHz": 0.093, "highest_NQR_line_MHz": 0.07}}}, "ground_state": {"method": "r²SCAN", "program": "dft", "energy_above_hull_meV_per_atom": 19, "magnetic_order": "none"}, "notes_on_the_results": {"notes": ["At N, a coarser mesh of k-points changes the gradient by 9%.", "By Löwdin's projections, N's p orbital along the axis of Vzz holds 1.43 electrons, and the two across it 1.42 each on average. These counts move charge from anions to cations, so they compare only between sites with like neighbours, and to about 0.03 electron. In our tests an imbalance of under 0.2 electron followed the gradient poorly.", "At Ti1, Ti2, Ti3, Ti4, Ge and C, a coarser mesh of k-points may change the gradient by up to a quarter, or by 0.04 × 10²¹ V/m² where it is small."]}, "run_times": {"this_property": ["r²SCAN single point with electric field gradients (12 atoms, 1,764 k-points): 12 s on 16 vCPUs (AMD EPYC).", "r²SCAN single point with electric field gradients (12 atoms, 768 k-points): 21 s on 4 vCPUs (AMD EPYC).", "r²SCAN single point (12 atoms, 768 k-points): 26 s on 4 vCPUs (AMD EPYC).", "Together these used 6.3 vCPU-minutes."]}}